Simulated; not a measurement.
{"formula": "YbB6", "space_group": "Pm-3m", "property": "a calculation that gave no result", "of": {"calculation": "the Boltzmann equation for a metal", "settings": {"spin-orbit": true, "functional": "PBEsol"}}, "method": {"name": "An attempt at harmonic phonons and their coupling to the electrons by linear response in PBEsol, with spin–orbit coupling, and then at the Boltzmann equation", "program": "dft"}, "notes": ["The remaining notes are on the crystal's structure and ground state.", "r²SCAN binds trivalent Yb too weakly, by about 0.6 eV for each Yb atom beyond its usual error, and divalent YbCl₂ by 0.4, in our tests against measurement. It also puts Yb's filled 4f levels too high, which narrows the gap of a compound of divalent Yb or closes it."], "structure": {"cell": {"a": 4.111}, "sites": [["Yb", "1a", 0, 0, 0], ["B", "6f", 0.2006, 0.5, 0.5]], "relaxed_in": "r²SCAN", "starting_structure": "a calculated one from the Materials Project"}, "ground_state": {"method": "r²SCAN", "program": "dft", "energy_above_hull_meV_per_atom": 0, "magnetic_order": "none"}, "notes_on_the_results": {"notes": ["No value is given. The calculation couldn't be completed. There were 2 runs, in which the phonons' mesh, the k-points and the Fermi surface's mesh stood for supercells of the following widths. At 12, 37 and 98 Å, the run couldn't be completed. At 14, 43 and 114 Å, the same happened. For the linear response, the crystal was first relaxed again in PBEsol, where its volume is 1.0% smaller. PBEsol treats the f electrons of Yb as ordinary band electrons, which is wrong where they are nearly localised. Semilocal functionals put Yb's filled 4f levels too high, which makes metals of some of its compounds that are really insulators, and this may be one. The second relaxation has no spin–orbit coupling.", "The remaining notes are on the crystal's structure and ground state.", "Spin–orbit coupling takes the ground state's density of states at the Fermi level from 0.25 to 0.50 per eV per atom."]}, "run_times": {"this_calculation": ["PBEsol single point, 3 runs (7 atoms): from 5 s (864 k-points) to 6 s (1,372 k-points) on 4 vCPUs (AMD EPYC), summing to 17 s.", "PBEsol relaxation (7 atoms, 256 k-points, 6 steps): 6 s on 4 vCPUs (AMD EPYC).", "PBEsol+SOC DFPT electron–phonon coupling with its ground state, Boltzmann resistivity and Eliashberg equations, stopped by an error, 2 runs (7 atoms): 20 min (9×9×9 k-mesh, 3×3×3 q-mesh) and 24 min (864 k-points, 32-point q-mesh) on 60 vCPUs (Intel Xeon).", "Together these used 44 vCPU-hours."]}}